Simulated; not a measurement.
{"material": "GaN with Mg on 8.33% of the cation sites and Ta on 4.17% of the cation sites, stress-free", "series": ["GaN with 4 Mg on cation sites and 2 X on cation sites, in a cell of 48 formula units, stress-free: the element X changes", "GaN with 2n Mg on cation sites and n Ta on cation sites, in a cell of 48 formula units, stress-free: the number n changes", "GaN with 4 X on cation sites and 2 Ta on cation sites, in a cell of 48 formula units, stress-free: the element X changes"], "method": "Plane-wave PAW DFT in our DFT code, with static nuclei, in a neutral periodic cell of 48 formula units, Ga42Mg4Ta2N48. Structures were searched with the learned potential PET-MAD, which also proposed the steps, and relaxed on r²SCAN+rVV10's forces at the k-point (¼, ¼, ¼). Values in r²SCAN, PBEsol and LDA are each relaxed again in that functional, on its own lattice, and HSE06's are single points on the r²SCAN+rVV10 structures. Energies, gaps and charges are taken on four k-points that include Γ, after a search for lower electronic states, which also tries spin in the main method, and in the others if the gap is narrow. A gap is between the last filled and the first empty level there, a defect's included. The smooth cutoff is centred at 570 eV, or 510 eV in HSE06. The cell's size and c/a are free, and it keeps its hexagonal shape. The cations are in one fixed quasi-random arrangement. Coordinations are Hoppe's effective ones, with their weighted bond lengths. The dopants' and vacancies' sites aren't searched again in the reversed state, so it can differ in energy. Uniform reversal is a climbing elastic band on which the columns of atoms along c are held in step. The atoms are otherwise free. A barrier is its top over the starting state. That top wasn't tested for a second unstable direction, so a lower way may lie beside it. The polarisation is half the charge that a reversal moves along c, by Berry phases. Those phases, and the images' and the reversed state's energies, are at (¼, ¼, ¼). The steepest slope is the field along c at which the band's own path would run downhill throughout. Nothing is relaxed in a field, so it only estimates the intrinsic coercive field. Real films switch by nuclei and moving walls, at lower fields. The free path holds no atoms, and its barrier depends on the cell's size. It was searched with PET-MAD, on which its way between the saddles rests. The other methods have only the saddle that is highest in the main one.", "known_errors": ["The checks against measurements give mean differences, for r²SCAN+rVV10 unless another method is named. Our marks were set beforehand. A value's is in brackets, and changes between compositions or stresses have to be within 50% of their size, with 80% going the right way.", "The polarisation, against the remanent one of AlScN, AlBN, AlYN, AlGdN, GaScN and ZnMgO films: 7% off on 15 values (mark 10%); the changes are 37% off; 6 of 6 go the right way. This met our marks.", "The steepest slope of a uniform reversal's energy against its polarisation, in stress-free cells, against alloy films' coercive fields: 4.0 times as large on 9 values (mark 50%). This missed our marks. In clamped AlScN it's 6 times. Films switch by nuclei and moving walls.", "That slope's relative changes, against those of coercive fields: the changes are 39% off; 12 of 14 go the right way. This met our marks.", "Barriers have no measured values. Other dopants weren't checked, nor the effects of vacancies.", "VASP's r²SCAN+rVV10 differs by 1% on 6 barriers (of 228 meV per formula unit on average).", "In undoped crystals, on 24 barriers (of 409 meV per formula unit on average), the differences from the RPA are 3% for r²SCAN+rVV10, 4% for r²SCAN, 8% for PBEsol, 4% for LDA and 2% for HSE06.", "The free path is searched twice, the second time harder, and the lower sound one is kept. ", "Our DFT code warns that the Berry phases' mesh is coarse, but 2×2×4 k-points changed 7 polarisations by 0.2% at most.", "Another quasi-random arrangement of the dopants changed 12 uniform barriers by 4% on average, and 19 meV per formula unit at most."], "starting_state": {"r²SCAN+rVV10": {"a_A": 3.203, "c_A": 5.191, "c_over_a": 1.621, "mean_u": 0.3778, "least_and_most_buckling_of_a_column_A": [0.58, 0.66], "volume_per_cation_site_A3": 23.06, "by_element": {"Ga": {"coordination": 4.0, "bond_A": 1.946, "bader_charge_e": 1.66}, "Mg": {"coordination": 4.0, "bond_A": 2.043, "bader_charge_e": 1.7}, "Ta": {"coordination": 3.9, "bond_A": 1.942, "bader_charge_e": 2.5}, "N": {"coordination": 4.0, "bond_A": 1.954, "bader_charge_e": -1.7}}}, "gap_eV": {"r²SCAN+rVV10": 2.3, "HSE06": 3.17}}, "uniform_reversal": {"by the layered hexagonal structure": {"motion": "Each buckled layer flattens, and buckles the other way.", "barrier_meV_per_formula_unit": {"r²SCAN+rVV10": 391.1, "r²SCAN": 398.5, "PBEsol": 371.0, "LDA": 384.1, "HSE06": 393.5}, "polarisation_uC_per_cm2": {"r²SCAN+rVV10": 130.8, "r²SCAN": 130.2, "PBEsol": 130.4, "LDA": 133.1}, "steepest_slope_as_a_field_there_and_back_MV_per_cm": {"r²SCAN+rVV10": [34.2, 35.2], "r²SCAN": [34.1, 34.9], "PBEsol": [32.5, 33.5], "LDA": [33.7, 34.7]}, "reversed_state's_energy_meV_per_formula_unit": {"r²SCAN+rVV10": 3.3, "r²SCAN": 3.3, "PBEsol": 3.1, "LDA": 3.3}, "r²SCAN+rVV10": {"anions'_mean_travel_against_the_cations_A": 1.268, "effective_charge_of_an_anion_over_that_travel_e": -2.97, "images": {"charge_switched_uC_per_cm2": [0.0, 6.6, 17.5, 35.0, 61.1, 94.8, 132.7, 168.4, 200.6, 226.4, 244.0, 254.9, 261.6], "energy_meV_per_formula_unit": [0.0, 20.0, 73.4, 153.1, 254.3, 350.6, 391.5, 354.6, 263.5, 161.8, 79.3, 24.1, 3.3], "largest_force_left_eV_per_A": 0.07}}, "top": {"r²SCAN+rVV10": {"a_A": 3.335, "c_A": 4.66, "c_over_a": 1.397, "mean_u": 0.5013, "least_and_most_buckling_of_a_column_A": [-0.01, 0.0], "volume_per_cation_site_A3": 22.44, "by_element": {"Ga": {"coordination": 3.6, "bond_A": 1.949, "bader_charge_e": 1.7}, "Mg": {"coordination": 4.2, "bond_A": 2.083, "bader_charge_e": 1.71}, "Ta": {"coordination": 4.2, "bond_A": 1.982, "bader_charge_e": 2.55}, "N": {"coordination": 3.7, "bond_A": 1.959, "bader_charge_e": -1.74}}}, "gap_eV": {"r²SCAN+rVV10": 1.85, "HSE06": 2.66}}}}, "lowest_free_path_found": {"search": "PET-MAD relaxed 10 paths, towards 1 reversed state. The one that was kept, by its r²SCAN+rVV10 top, began as the route by the layered hexagonal structure, taken by single columns. It has 21 high summits in PET-MAD, of which r²SCAN+rVV10 refined 1.", "barrier_meV_per_formula_unit": {"r²SCAN+rVV10": 111.0, "r²SCAN": 105.2, "PBEsol": 104.2, "LDA": 111.3, "HSE06": 102.0}, "r²SCAN+rVV10": {"barrier_eV_per_cell": 5.33, "barrier_over_the_lowest_uniform_one": 0.28, "columns_at_the_top": {"under a fifth of the way": 10, "on their way": 1, "over four fifths of the way": 13}}, "top": {"r²SCAN+rVV10": {"a_A": 3.217, "c_A": 5.272, "c_over_a": 1.639, "mean_u": 0.5145, "least_and_most_buckling_of_a_column_A": [-0.7, 0.69], "volume_per_cation_site_A3": 23.62, "by_element": {"Ga": {"coordination": 3.9, "bond_A": 1.943, "bader_charge_e": 1.67}, "Mg": {"coordination": 3.9, "bond_A": 2.04, "bader_charge_e": 1.7}, "Ta": {"coordination": 4.0, "bond_A": 1.943, "bader_charge_e": 2.51}, "N": {"coordination": 3.9, "bond_A": 1.95, "bader_charge_e": -1.7}}}, "gap_eV": {"r²SCAN+rVV10": 1.97, "HSE06": 2.81}}}, "changes": {"from": "GaN, stress-free", "the barrier to uniform reversal by the layered hexagonal structure, in meV per formula unit": {"r²SCAN+rVV10": -99.1, "r²SCAN": -96.9, "PBEsol": -97.1, "LDA": -102.9, "HSE06": -96.2, "methods_agree_on_the_sign": "yes"}, "the barrier on the lowest free path found, in meV per formula unit": {"r²SCAN+rVV10": -15.2, "r²SCAN": -14.8, "PBEsol": -14.3, "LDA": -15.3, "HSE06": -14.4, "methods_agree_on_the_sign": "yes"}, "the polarisation that reverses by the layered hexagonal structure, in μC/cm²": {"r²SCAN+rVV10": -3.4, "r²SCAN": -3.3, "PBEsol": -3.3, "LDA": -3.5, "methods_agree_on_the_sign": "yes"}}, "r²SCAN+rVV10_structure_at_the_top_by_the_layered_hexagonal_structure": {"cell_A": [[10.005, 0.0, 0.0], [0.0, 11.552, 0.0], [0.0, 0.0, 9.319]], "fractional_positions": {"Ga": "0.0030 0.0011 0.9696; 0.1692 0.2501 0.9684; 0.0014 0.1651 0.2164; 0.1668 0.4155 0.2284; 0.9972 0.0009 0.4685; 0.1635 0.2496 0.4693; 0.9977 0.1686 0.7217; 0.1603 0.4136 0.7088; 0.0010 0.4971 0.9790; 0.1665 0.7535 0.9795; 0.0050 0.6651 0.2160; 0.1691 0.9205 0.2280; 0.9951 0.4973 0.4590; 0.1604 0.7524 0.4591; 0.9981 0.6613 0.7225; 0.1642 0.9197 0.7101; 0.3328 0.0016 0.9671; 0.4979 0.2493 0.9585; 0.3343 0.1684 0.2290; 0.4990 0.4121 0.2288; 0.5030 0.2500 0.4795; 0.3325 0.1641 0.7092; 0.3330 0.4975 0.9774; 0.4994 0.7545 0.9651; 0.3311 0.6647 0.2263; 0.4969 0.9212 0.2282; 0.5049 0.7536 0.4741; 0.5023 0.9225 0.7102; 0.6656 0.9999 0.9713; 0.8325 0.2493 0.9806; 0.6642 0.1642 0.2165; 0.6711 0.0001 0.4670; 0.8325 0.2488 0.4573; 0.6690 0.1656 0.7216; 0.8372 0.4141 0.7218; 0.6645 0.4966 0.9509; 0.8375 0.7524 0.9610; 0.8359 0.9186 0.2157; 0.6688 0.4961 0.4878; 0.8376 0.7517 0.4775; 0.6736 0.6680 0.7202; 0.8349 0.9201 0.7223", "Mg": "0.3328 0.0013 0.4710; 0.4975 0.4142 0.7108; 0.3323 0.4979 0.4597; 0.8319 0.4141 0.2164", "Ta": "0.3290 0.6674 0.7124; 0.6660 0.6659 0.2177", "N": "0.0027 0.9985 0.2162; 0.1665 0.2500 0.2179; 0.9984 0.1649 0.4700; 0.1565 0.4141 0.4707; 0.9987 0.0014 0.7234; 0.1658 0.2483 0.7213; 0.0006 0.1673 0.9695; 0.1684 0.4167 0.9676; 0.0067 0.5033 0.2150; 0.1703 0.7514 0.2199; 0.9989 0.6646 0.4707; 0.1570 0.9138 0.4728; 0.9989 0.4991 0.7247; 0.1608 0.7499 0.7206; 0.0016 0.6677 0.9692; 0.1675 0.9162 0.9667; 0.3330 0.0013 0.2190; 0.5005 0.2484 0.2170; 0.3329 0.1755 0.4698; 0.5082 0.4149 0.4679; 0.3326 0.9967 0.7206; 0.5006 0.2406 0.7220; 0.3328 0.1660 0.9700; 0.4988 0.4176 0.9720; 0.3337 0.5018 0.2210; 0.4945 0.7504 0.2204; 0.3338 0.6778 0.4840; 0.5097 0.9147 0.4709; 0.3213 0.5053 0.7175; 0.5075 0.7499 0.7199; 0.3342 0.6685 0.9561; 0.4993 0.9167 0.9690; 0.6661 0.9960 0.2162; 0.8329 0.2400 0.2192; 0.6677 0.1639 0.4690; 0.8316 0.4155 0.4696; 0.6700 0.9988 0.7235; 0.8325 0.2499 0.7203; 0.6661 0.1658 0.9706; 0.8311 0.4168 0.9703; 0.6577 0.5052 0.2176; 0.8386 0.7484 0.2190; 0.6696 0.6664 0.4577; 0.8343 0.9152 0.4652; 0.6743 0.5064 0.7217; 0.8354 0.7523 0.7208; 0.6670 0.6691 0.9815; 0.8345 0.9165 0.9743"}}, "run_times": ["one route's r²SCAN+rVV10 relaxations and elastic bands in our DFT code, with starts and steps from PET-MAD (96 atoms): 718 s on 8 vCPUs (AMD EPYC 9755).", "a search for paths with PET-MAD, and its r²SCAN+rVV10 saddles in our DFT code, 2 runs (96 atoms): 2,185 to 6,644 s each on 16 vCPUs (AMD EPYC 9755, Intel Xeon 6975P-C).", "r²SCAN+rVV10 single points in our DFT code, with a search for lower electronic states and Bader charges (96 atoms): 862 s on 8 vCPUs (AMD EPYC 9755).", "the phases, bands and saddle relaxed again in r²SCAN, in our DFT code, with steps from PET-MAD (96 atoms): 723 s on 8 vCPUs (AMD EPYC 9755).", "r²SCAN single points in our DFT code, with a search for lower electronic states (96 atoms): 448 s on 8 vCPUs (AMD EPYC 9755).", "the phases, bands and saddle relaxed again in PBEsol, in our DFT code, with steps from PET-MAD (96 atoms): 387 s on 8 vCPUs (AMD EPYC 9755).", "PBEsol single points in our DFT code, with a search for lower electronic states (96 atoms): 103 s on 8 vCPUs (AMD EPYC 9755).", "the phases, bands and saddle relaxed again in LDA, in our DFT code, with steps from PET-MAD (96 atoms): 438 s on 8 vCPUs (AMD EPYC 9755).", "LDA single points in our DFT code, with a search for lower electronic states (96 atoms): 91 s on 8 vCPUs (AMD EPYC 9755).", "HSE06 single points in our DFT code, with a search for lower electronic states (96 atoms): 46 s on one H100.", "r²SCAN+rVV10 single points in our DFT code, with a search for lower electronic states and Berry phases (96 atoms): 733 s on 8 vCPUs (Intel Xeon 6975P-C).", "r²SCAN single points in our DFT code, with a search for lower electronic states and Berry phases (96 atoms): 721 s on 8 vCPUs (AMD EPYC 9755).", "PBEsol single points in our DFT code, with a search for lower electronic states and Berry phases (96 atoms): 152 s on 8 vCPUs (AMD EPYC 9755).", "LDA single points in our DFT code, with a search for lower electronic states and Berry phases (96 atoms): 158 s on 8 vCPUs (AMD EPYC 9755)."]}